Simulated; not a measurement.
{"formula": "CoPt4", "space_group": "I4/mmm", "property": "magnetocrystalline anisotropy and orbital moments", "method": {"name": "r²SCAN with spin–orbit coupling, in the projected form, by second variation, summed by tetrahedra", "program": "dft", "known_error": "On 20 ferromagnetic metals in our tests, given their measured structures and orders, it had the measured easy direction for 16 and the anisotropy constant within a factor of two for 10, but another order can reverse its sign. r²SCAN has no unique form for spins that can tilt. On 60 random magnets with small cells, in the DFT code but with smearing, older PAW data and coarser k-meshes, the spin–orbit part in its multicollinear form, which we trust less, differed from the projected form's by a median of 21%, and had the other sign for 6. In the projected form, second variation came within 10% of self-consistent runs for 56 of the 58 of those that had both."}, "notes": ["With so heavy an element, second variation can be a third off a self-consistent result.", "The anisotropy is for 0 K, and includes the dipolar energy. We haven't tested the orbital moments against measurements.", "An element's sites are numbered as they come in the structure.", "The remaining notes are on the crystal's structure and ground state.", "r²SCAN puts the magnetic metals Cr, Fe and Co too low in energy beside many of their compounds, so one that has been made can seem unstable, most of all where that element is among its competing phases.", "r²SCAN can give a metal moments that are too large, or that the real one lacks, and can choose the wrong order."], "caution": "Some of these results are doubtful; see the notes after them.", "values": {"anisotropy_constant_MJ_per_m3": -0.25, "anisotropy_energy_meV_per_magnetic_atom": -0.11, "easy_plane_at_right_angles_to": "c", "direction_is_clear_of_the_k_point_error": false, "spin_magnetisation_T": 0.55, "orbital_moments_μB": {"spins along c": {"Co": 0.087, "Pt1": 0.035, "Pt2": 0.085}, "spins along a": {"Co": 0.053, "Pt1": 0.05, "Pt2": 0.09}}}, "structure": {"cell": {"a": 2.726, "c": 19.554}, "sites": [["Co", "2a", 0, 0, 0], ["Pt", "4e", 0, 0, 0.1976], ["Pt", "4e", 0, 0, 0.4086]], "relaxed_in": "r²SCAN", "starting_structure": "a calculated one from the Alexandria database"}, "ground_state": {"method": "r²SCAN", "program": "dft", "energy_above_hull_meV_per_atom": 31, "magnetic_order": "ferromagnetic"}, "notes_on_the_results": {"notes": ["Spin–orbit coupling is added to the collinear state by second variation. In r²SCAN the spin moments within atomic spheres are Co 2.28, Pt1 0.25, Pt2 0.40 μB. The magnetic atoms are taken to be those of Co.", "The spins come out lying in the plane at right angles to c. Along c they cost 0.114 meV per magnetic atom more, so K = −0.251 MJ/m³, to within about 0.294 from the k-points and how they are summed. K is too near its error, so which direction is easier isn't settled.", "In meV per magnetic atom, the energy along a less that along c is made of +0.203 from spin–orbit coupling in second variation with smearing, −0.267 from removing the smearing and −0.050 from the dipolar fields between the atoms (without a sample's shape). Half the change in each element's spin–orbit energy is Co +0.018, Pt +0.543. That splits what two elements cause together equally between them, and would add up to the first part if second order were exact. Here the shares add up to +0.561, which is far from it, so they are at best a rough guide to which element causes the anisotropy.", "Orbital moments are means over a site's atoms, projected on orthogonalised (Löwdin) atomic orbitals, in second variation, and positive where parallel to the atom's spin.", "The anisotropy field 2|K|/M would be 1.14 T, but no field, magnetic hardness or energy product is given as a value, since K's sign isn't settled.", "The dipolar part is summed over the spin density of the run without spin–orbit coupling. It leaves out each atom's field on itself, taking an atom to be all the points that lie nearest to it.", "In its projected form, r²SCAN sees the spin density only along the direction that is being tested, so a tilt of the spins away from that direction has no exchange field.", "By the DFT code's own check, second variation's spin–orbit part may be off even in sign, through terms of higher order in the coupling or too coarse a k-mesh.", "The finest k-mesh has 18,225 points. The directions' energies are summed on it by tetrahedra, which have no smearing but converge more slowly with the k-mesh. The density, the spin and orbital moments and the elements' shares have a Gaussian smearing of 0.1 eV. The PAW data and the cutoff, of 627 eV, are the defaults of the DFT code."]}, "run_times": {"this_property": ["r²SCAN single point (5 atoms, 675 k-points, spin-polarised): 41 s on 4 vCPUs (Intel Xeon).", "NumPy and SciPy, dipolar sum over the spin density: 5 s on 4 vCPUs (Intel Xeon).", "r²SCAN single point with force-theorem magnetic anisotropy, continued from the converged state, 2 runs (5 atoms, 675 k-points, spin-polarised): 5.4 min (5,400-point k-mesh for the non-self-consistent bands) and 12 min (18,225-point k-mesh for the non-self-consistent bands) on 4 vCPUs (Intel Xeon).", "Together these used 71 vCPU-minutes."]}}